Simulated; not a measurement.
{"property": "capture of carriers at a defect's level", "host": "wurtzite AlN", "formula": "AlN", "space_group": "P6_3mc", "defect": "Ca on a site of Al next to Ti on a site of Al", "symbol": "Ca_Al–Ti_Al", "level": "(+2/+1)", "series": ["Capture at the levels of Ca_Al–Ti_Al in wurtzite AlN", "Capture at the (+2/+1) level of Ca_Al in wurtzite AlN, alone and with a neighbouring defect", "Capture at the (+2/+1) level of Ti_Al in wurtzite AlN, alone and with a neighbouring defect"], "method": "Every value is calculated by DFT, and not measured, in our plane-wave PAW DFT code. Each is under its method's name: the screened hybrid HSE06; DD-r²SCAN, which is r²SCAN with a share of 1/ε∞ = 0.236 of unscreened exact exchange; the middle-range hybrid HISS; or plain r²SCAN, whose gap is too narrow. The cell has 160 sites, on r²SCAN's lattice, with one mean-value k-point and smooth cutoffs centred on 480 eV (HSE06 and HISS) and 510 eV (DD-r²SCAN and r²SCAN). Each charge's start came from a search of many sites, shapes and spins in r²SCAN and HSE06, on an earlier build. HSE06 relaxed those starts. To find two states that a downhill path joins, one charge's structure is then given the other charge and relaxed. Each method relaxed both states at those spins, and followed each along the line through the minima, with closed shells kept unpolarised. Lower electronic states were searched for at both minima's structures, and not at the other points. The points take a looser SCF tolerance than the default, which moved a test's energy by under 0.2 meV. Where the carrier leaves its orbital on the defect, the difference of the two curves is extended as a straight line. Levels have Kumagai and Oba's correction (Phys. Rev. B 89, 195205), and count from that method's own band edges. The ions beyond the cell are added, as a second vibration that a point charge displaces, to the relaxation energies, Huang–Rhys factors, light, barriers and cross-sections. Cross-sections follow Alkauskas, Yan and Van de Walle (Phys. Rev. B 90, 075202), on each method's anharmonic curves. All take HSE06's electron–phonon coupling with the bands within 26 meV of the edge, uncorrected for the cell's charge, and a point charge's Sommerfeld factor at HSE06's harmonic mean mass. That analysis is by our own code. There is no spin–orbit coupling, dispersion term, vibrational entropy or narrowing of the gap by vibrations.", "lab_check": {"result": "This kind missed most of the marks that were set before it was compared with measurements. Only its levels passed. The figures are HSE06's, mostly for Si, Ge and GaN, and no gate oxide or silicon nitride was checked.", "levels": "Passed in HSE06 and DD-r²SCAN, and missed in the other two. 55 of 57 were found, and missed by 0.13 eV on average (10% of the gap), and by up to 0.67. DD-r²SCAN's missed by 0.13, HISS's by 0.18 and r²SCAN's by 0.28. Differences within a host missed by 0.14 eV, which is 90% of their mean size, though those over 0.2 eV had the right sign in 93% of pairs. The only three in oxides (Ga₂O₃ and ZnO) were all about 0.4 eV too shallow (34 to 71% of their depth). HSE06's gaps of GaN and AlN are 8% too narrow, and the other hybrids' 5 to 16% too wide. Oxides' gaps may be further off.", "relaxation_energies": "Missed. 20 were too large by 0.17 eV on average (53% of the measured mean), as an offset and not a factor, and the other hybrids' were larger still. In GaN about 0.07 eV of that comes from how the measured ones are defined. Changes within a host were good to 28%, and those over 0.1 eV had the right sign in 96% of pairs. Ten phonon energies were 37% too low, largely as they leave out the ions beyond the cell.", "light": "Missed. All 16 energies were too low, by 0.45 eV on average (17%; DD-r²SCAN's missed by 12% and HISS's by 11%) and by up to 1.3 in ZnO, though changes over 0.2 eV within a host all had the right sign. Ten widths in GaN were within 11% on average, but their order was unreliable.", "cross_sections": "Missed badly. 30 of 44 got a value. The 16 that release under three times their relaxation energy were off by a median factor of 10, and by up to 10⁵. The other 14 were off by a median factor of about 6,000, and by up to 10¹⁰ or more, nearly all too low, as were all 7 at attractive centres.", "barriers": "Missed. The cross-sections' own had a value for only 11, which missed by 0.02 eV on average, or as much as their size. Of the 16 classical barriers on the curves, 8 were under 0.1 eV, and the rest were 0.12 to 2.3 eV. So a high barrier or a small cross-section here doesn't show that the real capture is slow."}, "known_error": "A random sample, of 69 levels of 25 defects, was repeated in HSE06 in a cell about twice as large, at one k-point. In gaps over 2 eV the levels moved by 0.3% of the gap on average, the relaxation energies by 1.5% of their mean and the barriers by 5% of theirs. In narrower gaps those were 1.3%, 7% and 27%, the last mostly in a few cases. Cross-sections typically moved under twofold, but at worst by over 10⁵ (in Ge). By the later, fuller set of those repeats, about one in nine distances between the minima, and one in seven Huang–Rhys factors, moved by 10% or more. Searching 26 crossings in all coordinates changed their barriers by about 20% of their mean, and lowered 5 by over 0.1 eV. In a small cell, VASP's HSE06 repeated 172 sums of the two relaxation energies to 0.3% of their mean in the wider gaps, and to 0.5% in the narrower. In one more it ended in another electronic state, and was 55% higher. A barrier that rests on an extended curve is rough. Searching 61 defects again, with three times the random moves, found a lower state at 7 of their 183 stable charges (4%).", "definitions": "Q is the mass-weighted distance along the straight line from the higher charge's minimum (x = 0) to the lower's (x = 1). A charge's relaxation energy is its energy at the other's structure above its own minimum. Its phonon energy is from the cell's curvature along Q about that minimum, and its Huang–Rhys factor counts the phonons in its relaxation. A barrier on the curves is the least classical energy at which the two states meet, with the carrier at its band's edge. Tunnelling or a crossing off the line can make a real activation energy far lower, and a repulsive centre's field adds to it. Marcus's is (released − λ)²/4λ, for the mean relaxation energy λ, where the two are within twofold. A capture is inverted if it releases more than the final charge's relaxation energy. Light's energies are vertical ones, between the level and that band's edge. They're given where they lie in the gap and both charges keep the carrier on the defect, and don't show that it glows. A width is at half height, for a Gaussian. It takes one vibration along the line for all those in the cell, and so is narrower than they would give wherever soft and stiff ones both take part. A cross-section is for direct capture by many phonons alone, into one final structure, and is the coefficient over √(3kT/m), with the density-of-states mass. It leaves out capture through excited or hydrogen-like states, other vibrations, Auger capture and light, so a real one can be far larger. The carrier is taken to be in its band, though many oxides trap holes by themselves. A host's atom between the sites, with an empty site beside it, has sometimes just swung aside by about 1 Å, with its bonds whole. A small v is a vacancy.", "notes_with_values_in_HSE06_unless_they_name_another_method": ["Some of these results are doubtful; see the notes after them."], "band_gap_eV": {"HSE06": 5.59, "DD-r²SCAN": 6.65, "HISS": 6.62, "r²SCAN": 4.91}, "level_above_valence_band_eV": {"HSE06": 0.13, "DD-r²SCAN": 0.67, "HISS": 0.57, "r²SCAN": -0.31}, "distance_between_the_minima_u½Å": {"HSE06": 1.43, "DD-r²SCAN": 1.45, "HISS": 1.46, "r²SCAN": 1.19}, "longest_move_of_an_atom_Å": {"HSE06": 0.14, "DD-r²SCAN": 0.14, "HISS": 0.14, "r²SCAN": 0.12}, "part_of_each_relaxation_energy_from_ions_beyond_the_cell_eV": 0.2, "states": [{"charge": 2, "net_spin_μB": 2, "structure_in_HSE06": "One Ca lies on a 4-fold site of Al, with 5 N at 2.16 to 2.79 Å. One Ti lies on a 4-fold site of Al, with 4 N at 1.86 to 1.93 Å. Those two atoms are 3.28 Å apart.", "relaxation_is_a_rough_one_from_an_extended_curve_in": "r²SCAN", "relaxation_energy_eV": {"HSE06": 0.71, "DD-r²SCAN": 0.83, "HISS": 0.9, "r²SCAN": 0.45}, "phonon_energy_meV": {"HSE06": 47, "DD-r²SCAN": 50, "HISS": 52, "r²SCAN": 44}, "Huang_Rhys_factor": {"HSE06": 12.0, "DD-r²SCAN": 14.0, "HISS": 15.0, "r²SCAN": 7.5}}, {"charge": 1, "net_spin_μB": 1, "structure_in_HSE06": "One Ca lies on a 4-fold site of Al, with 5 N at 2.16 to 2.84 Å. One Ti lies on a 4-fold site of Al, with 4 N at 1.85 to 1.93 Å. Those two atoms are 3.24 Å apart.", "relaxation_energy_eV": {"HSE06": 0.7, "DD-r²SCAN": 0.86, "HISS": 0.92, "r²SCAN": 0.46}, "phonon_energy_meV": {"HSE06": 51, "DD-r²SCAN": 53, "HISS": 55, "r²SCAN": 45}, "Huang_Rhys_factor": {"HSE06": 12.0, "DD-r²SCAN": 14.0, "HISS": 15.0, "r²SCAN": 7.5}}], "electron_capture": {"reaction": "Ca_Al–Ti_Al(+2) + e⁻ → Ca_Al–Ti_Al(+1)", "centre": "attractive", "energy_released_eV": {"HSE06": 5.46, "DD-r²SCAN": 5.98, "HISS": 6.05, "r²SCAN": 5.21}, "barrier_rests_on_an_extended_curve_in": "HSE06, DD-r²SCAN, HISS and r²SCAN", "barrier_on_the_curves_eV": {"HSE06": "over 2.5", "DD-r²SCAN": "over 2.5", "HISS": "over 2.5", "r²SCAN": "over 2.5"}, "Marcus's_barrier_eV": {"HSE06": "over 2.5", "DD-r²SCAN": "over 2.5", "HISS": "over 2.5", "r²SCAN": "over 2.5"}, "emitted_light_eV": {"HSE06": 4.76, "DD-r²SCAN": 5.12, "HISS": 5.12, "r²SCAN": 4.76}, "its_width_at_0_K_eV": {"DD-r²SCAN": 0.54, "HISS": 0.57, "r²SCAN": 0.41}, "doubts_on_the_cross_section": "In HSE06 the capture releases over three times its relaxation energy, where one vibration gives far too little, and other routes usually take over. An attractive centre often captures much faster through its hydrogen-like states.", "direct_multiphonon_cross_section_at_300_K_cm²": {"HSE06": "under 1e-24", "DD-r²SCAN": "under 1e-24", "HISS": "under 1e-24", "r²SCAN": "under 1e-24"}, "in_HSE06": {"coupling_eV_per_u½Å": 0.014, "coupling_taken_at": "Ca_Al–Ti_Al(+1)", "Sommerfeld_factor_at_300_K": 22.0}}, "hole_capture": {"reaction": "Ca_Al–Ti_Al(+1) + h⁺ → Ca_Al–Ti_Al(+2)", "centre": "repulsive", "energy_released_eV": {"HSE06": 0.13, "DD-r²SCAN": 0.67, "HISS": 0.57, "r²SCAN": -0.31}, "barrier_on_the_curves_eV": {"DD-r²SCAN": 0.01, "HISS": 0.03}, "Marcus's_barrier_eV": {"HSE06": 0.12, "DD-r²SCAN": 0.01, "HISS": 0.03, "r²SCAN": 0.32}, "absorbed_light_that_frees_the_carrier_eV": {"HSE06": 0.84, "DD-r²SCAN": 1.53, "HISS": 1.5, "r²SCAN": 0.15}, "doubts_on_the_cross_section": "In HISS the curves cross close to the minimum at which the coupling was taken, where a coupling that is linear in the move vanishes, so the cross-section may be off tenfold or more, mostly by being too small.", "direct_multiphonon_cross_section_at_300_K_cm²": {"HSE06": 5.4e-21, "HISS": 2.2e-20, "r²SCAN": 8.7e-24}, "its_range_among_the_hybrids_in_decades": 0.6, "in_HSE06": {"coupling_eV_per_u½Å": 0.016, "coupling_taken_at": "Ca_Al–Ti_Al(+1)", "Sommerfeld_factor_at_300_K": 0.0011, "coefficient_at_300_K_cm³_per_s": 5e-14, "cross_section_cm²": {"150 K": 1.8e-22, "450 K": 3.4e-20}, "its_activation_energy_near_300_K_eV": 0.12}}, "agreement_between_methods": {"the_level_lies": {"in the gap's lower half": "HSE06, DD-r²SCAN and HISS", "outside the gap": "r²SCAN"}, "the_lower_barrier_on_the_curves_is": {"the hole's": "HSE06, DD-r²SCAN, HISS and r²SCAN"}, "the_electron's_capture_is": {"inverted": "HSE06, DD-r²SCAN, HISS and r²SCAN"}, "the_hole's_capture_is": {"not inverted": "HSE06, DD-r²SCAN, HISS and r²SCAN"}, "range_of_λ_among_the_hybrids_as_percent_of_its_mean": 25}, "atoms_in_HSE06": {"orbital_that_takes_the_carrier": "By Löwdin's projections at x = 0.5 and one k-point, which can make like atoms differ, it has 60% on N7 (mostly p), 6% on N10 (mostly p), 5% on N9 (mostly p) and 5% on Ca1 (mostly d), and 5% on the half of the atoms that is furthest from the defect.", "bonds_and_near_distances_that_change_most_Å_from_+2_to_+1": ["Al1–N7 1.944 → 1.846", "Al2–N7 1.907 → 1.829", "Al3–N7 1.905 → 1.827", "N8–Ca1 2.790 → 2.842", "N7–Ca1 2.216 → 2.164", "Al1–N8 1.897 → 1.937"], "columns": "atom | place at x = 0, in Å from the defect's middle | move to x = 1, in Å | moments at x = 0 and 1, in μB | Bader charges likewise", "nearest_atoms": ["Ca1 | 0.83 -0.48 -1.33 | 0.01 0.08 0.04 | 0.14 0.07 | 1.47 1.45", "Ti1 | -0.83 0.48 1.33 | -0.01 0.00 0.01 | 0.00 0.00 | 2.11 2.11", "N1 | 0.75 -0.43 0.93 | -0.01 0.01 0.04 | 0.00 0.00 | -2.08 -2.06", "N2 | -0.82 2.31 0.75 | 0.00 0.00 0.00 | 0.00 0.00 | -2.22 -2.23", "N3 | -2.41 -0.44 0.75 | 0.00 -0.01 0.00 | 0.00 0.00 | -2.23 -2.23", "N4 | -0.83 0.49 3.25 | -0.01 0.00 0.01 | 0.00 0.00 | -2.22 -2.22", "N5 | -1.00 0.58 -1.77 | -0.03 0.02 -0.01 | 0.02 0.01 | -2.36 -2.38", "N6 | 2.63 0.68 -1.87 | 0.03 0.02 -0.01 | 0.64 0.65 | -1.79 -1.80", "N7 | 0.73 -2.63 -1.87 | 0.00 0.13 0.05 | 0.65 0.01 | -1.79 -2.38", "N8 | 0.74 -0.43 -4.12 | 0.00 0.01 -0.01 | 0.02 0.01 | -2.46 -2.47", "Al1 | 0.73 -2.29 -3.79 | 0.00 0.00 0.13 | 0.02 0.00 | 2.48 2.48", "Al2 | 2.37 -3.23 -1.11 | -0.09 0.03 -0.04 | 0.02 0.00 | 2.48 2.48", "Al3 | -0.92 -3.20 -1.12 | 0.09 0.03 -0.04 | 0.02 0.00 | 2.48 2.48", "N9 | 2.30 -4.96 -1.75 | 0.01 -0.01 0.01 | 0.05 0.00 | -2.44 -2.48", "N10 | -0.84 -4.95 -1.74 | -0.01 -0.01 0.01 | 0.06 0.00 | -2.44 -2.48"]}, "curves_in_HSE06": {"columns": "x | Q in u½Å | the cell's energy in eV above its own minimum, of Ca_Al–Ti_Al(+2) | of Ca_Al–Ti_Al(+1). Brackets mark a point that the curve leaves out, as one charge's electrons are changing their state there or before it, and a dash one that wasn't obtained.", "points": ["-2.25 | -3.22 | 2.570 | –", "-1.62 | -2.32 | 1.387 | –", "-1.05 | -1.50 | 0.593 | (1.292)", "-0.50 | -0.72 | 0.140 | (0.786)", "0.00 | 0.00 | 0.000 | (0.504)", "0.25 | 0.36 | 0.034 | 0.320", "0.50 | 0.72 | 0.136 | 0.149", "0.75 | 1.07 | 0.301 | 0.038", "1.00 | 1.43 | 0.507 | 0.000", "1.48 | 2.12 | (0.832) | 0.148", "1.96 | 2.81 | – | 0.607", "2.45 | 3.51 | – | 1.405", "2.96 | 4.23 | – | 2.605"]}, "host_crystal": {"primitive_cell_Å": ["3.1071 0.0000 0.0000", "-1.5536 2.6908 0.0000", "0.0000 0.0000 4.9789"], "supercell_matrix": [[-4, 0, 0], [1, -2, 2], [2, 5, 0]], "nearest_image_Å": 12.4, "means_over_directions_in_r²SCAN": {"optical_permittivity": 4.24, "static_permittivity": 8.23, "mean_longitudinal_optical_phonon_meV": 113}, "masses_of_one_band_and_valley_in_HSE06": {"electron": {"density_of_states": 0.3, "harmonic_mean": 0.3}, "hole": {"density_of_states": 1.6, "harmonic_mean": 0.64}}}, "notes_on_the_results": {"notes_with_values_in_HSE06_unless_they_name_another_method": ["In the search for starts this pair at +2 lay above its separated parts at every Fermi level, so there it isn't bound, and would last only while they can't move.", "In HSE06 the carrier changes its orbital on the defect between the minima. The curves keep to one orbital, so barriers beyond that change are less sure.", "In r²SCAN the level lies outside the gap, so one of the two charges would give up its carrier to a band.", "In r²SCAN the carrier moves to other atoms on the way to the conduction band, and the curves follow it. Its first orbital might give a lower barrier."]}, "run_times": ["HSE06 relaxation and search for lower electronic states in our DFT code, 3 runs (160 atoms): 21 to 35 s each on one H100.", "HSE06 in our DFT code: both charges' relaxations, the points of both curves, and the searches for lower electronic states (160 atoms): 148 s on one H100.", "HSE06 relaxation of the perfect supercell, and band edges in the primitive cell, in our DFT code (160 atoms): 16 s on one H200.", "HSE06 electron–phonon couplings with the band edges in our DFT code (160 atoms): 105 s on one H100.", "DD-r²SCAN in our DFT code: both charges' relaxations, the points of both curves, and the searches for lower electronic states (160 atoms): 237 s on one H100.", "DD-r²SCAN relaxation of the perfect supercell, and band edges in the primitive cell, in our DFT code (160 atoms): 17 s on one H200.", "HISS in our DFT code: both charges' relaxations, the points of both curves, and the searches for lower electronic states (160 atoms): 215 s on one H100.", "HISS relaxation of the perfect supercell, and band edges in the primitive cell, in our DFT code (160 atoms): 34 s on one H200.", "r²SCAN in our DFT code: both charges' relaxations, the points of both curves, and the searches for lower electronic states (160 atoms): 467 s on 32 vCPUs (Intel Xeon 6975P-C).", "r²SCAN relaxation of the perfect supercell, and band edges in the primitive cell, in our DFT code (160 atoms): 12 s on one H200."]}